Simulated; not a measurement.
{"formula": "ZrTiBi", "space_group": "P4/nmm", "property": "a calculation that gave no result", "of": {"calculation": "magnetocrystalline anisotropy", "settings": {"functional": "r2SCAN", "self-consistent": false}}, "method": {"name": "magnetocrystalline anisotropy, for the crystal as relaxed in r²SCAN", "program": "dft"}, "caution": "The crystal's structure or ground state is in some doubt; see the notes after the results.", "structure": {"origin_choice": 2, "cell": {"a": 4.006, "c": 8.135}, "sites": [["Zr", "2c", 0.25, 0.25, 0.3721], ["Ti", "2a", 0.75, 0.25, 0], ["Bi", "2c", 0.25, 0.25, 0.7448]], "relaxed_in": "r²SCAN", "starting_structure": "a calculated one from the Alexandria database"}, "ground_state": {"method": "r²SCAN", "program": "dft", "energy_above_hull_meV_per_atom": 10, "magnetic_order": "antiferromagnetic"}, "notes_on_the_results": {"notes": ["The anisotropy is not settled, since the spins' response to spin–orbit coupling could not be solved.", "The remaining notes are on the crystal's structure and ground state.", "Only some starts reach its moments, and DFT often gives such a metal moments that the real one lacks, so this one's may not be real."]}, "run_times": {"this_calculation": ["r²SCAN single point with force-theorem magnetic anisotropy, stopped by an error (6 atoms, 405 k-points, spin-polarised): 44 s on 16 vCPUs (Intel Xeon)."]}}